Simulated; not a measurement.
{"formula": "KSr3RhO6", "space_group": "R-3c", "property": "refractive index and optical absorption", "method": {"name": "r²SCAN by independent particles, moved to HSE06's gap, without excitons, local fields, phonons or spin–orbit coupling", "program": "dft", "known_error": "We have no test on magnets, and in our tests on 54 other crystals with direct gaps over 1.2 eV, it missed the refractive index measured below the gap by 3% on average."}, "notes": ["The onsets share the error of HSE06's gap. In our one test on a magnet of a 4d or 5d metal HSE06's gap was about 2 eV wider than the measured one, and in 44 magnetic insulators of 3d metals it missed by 0.7 eV on average.", "The remaining notes are on the crystal's structure and ground state.", "r²SCAN can choose the wrong magnetic order, or give one to a crystal that really has none."], "caution": "Some of these results are doubtful; see the notes after them.", "structure": {"cell": {"a": 9.555, "c": 12.321}, "sites": [["K", "6a", 0, 0, 0.25], ["Sr", "18e", 0.3646, 0, 0.25], ["Rh", "6b", 0, 0, 0], ["O", "36f", 0.0264, 0.1846, 0.409]], "relaxed_in": "r²SCAN", "starting_structure": "a guess, made by putting other elements into another crystal's structure, and relaxing or resizing it with learned potentials"}, "values": {"refractive_index_at_long_wavelengths": 2.57, "electronic_permittivity": 6.59, "refractive_index_at_589_nm": 1.73, "refractive_index_at_589_nm_by_polarisation": {"across c": 1.83, "along c": 1.51}, "birefringence_at_long_wavelengths": 0.526, "birefringence_at_589_nm": 1.006, "abbe_number": null, "onset_of_direct_absorption_at_1_per_μm_eV": 1.53, "onset_above_band_gap_eV": 0.07, "onset_of_direct_absorption_at_10_per_μm_eV": 1.53, "direct_absorption_at_589_nm_per_μm": 7.4, "efficiency_of_an_ideal_solar_cell_0.5_μm_thick_by_direct_absorption_percent": 29.1}, "ground_state": {"method": "r²SCAN", "program": "dft", "energy_above_hull_meV_per_atom": 0, "magnetic_order": "antiferromagnetic"}, "notes_on_the_results": {"notes": ["Every transition is moved up by 1.27 eV, which makes the least direct gap 1.53 eV, as in HSE06. The band gap in HSE06 is 1.46 eV, and without phonons nothing is absorbed between the two.", "The transition across r²SCAN's least direct gap is weak: its Kane energy 2|p|²/m is 0.02 eV, as a mean over polarisations (0.02 across c and 0.03 along c). No transition at that point up to 3.0 eV higher has a mean Kane energy of 1 eV. But absorption is strong just above that gap, so the transition across the least direct gap doesn't describe the edge.", "The polarisations' onsets lie close together: their spread, from where one reaches 1 per μm to where all do, is 0.03 eV.", "Up to 9 eV, the mean ε₂, smoothed by 0.1 eV, has 5 peaks, of which the lowest in energy and the most prominent are 15 at 1.6 eV, 3.6 at 3.1 eV, 4.4 at 5.6 eV and 6.3 at 7.3 eV.", "Light of 589 nm lies above the direct gap, so the index there is the real part of a complex one, which we haven't tested and which can change fast with the wavelength. The mean index rises by 0.8342 from 656 to 486 nm, for an Abbe number of 0.9, which doesn't count, since the crystal absorbs at or near those wavelengths.", "Sunlight (AM1.5G) offers 30.5 mA/cm² above the band gap of 1.46 eV, of which a film 500 nm thick on a mirror, with no reflection at its front, absorbs 27.3 by direct transitions. With only the radiative loss of a perfect absorber with that gap, a film's efficiency would be 29.1%. That is as uncertain as the absorption near the edge.", "The shift exceeds the gap that it corrects, so the strength of the absorption near the edge is uncertain. Where that absorption is strong, the index is uncertain too, even at long wavelengths. In a magnet one shift for all transitions is crude, and those within an ion's own shell, which colour many such crystals, are missing. Its magnetic order, with its orbitals, has less symmetry than the given structure, and so adds to any difference between polarisations. Domains, or warmth, would average that part out.", "The order of its spins splits polarisations that the given structure makes alike, so the spread of the onsets is unsure, and the birefringence may owe something to that order.", "HSE06 can hold up moments and open a false gap in a compound of a 4d or 5d metal that is really a metal, as many ruthenates and molybdates are.", "The remaining notes are on the crystal's structure and ground state.", "In its magnetic order, a distortion shifts atoms by up to 0.07 Å, which is averaged out in the structure that is given.", "Without a U, the gap in r²SCAN of a compound with moments on an open d shell can be several times too narrow.", "The ground state leaves out spin–orbit coupling, which is strong on Rh, and can change or remove the moments, and with them the order and any gap."]}, "run_times": {"this_property": ["HSE06 single point with band energies (44 atoms, 12 k-points, bands at 10 k-points, spin-polarised): 4.1 min on 32 vCPUs (Intel Xeon).", "r²SCAN single point with independent-particle optics (44 atoms, 200 k-points, 400 bands, k·p interpolation between the k-points, spin-polarised): 14 min on 16 vCPUs (Intel Xeon).", "r²SCAN single point with independent-particle optics (44 atoms, 200 k-points, 1 k-point for the optics, 131 empty bands, spin-polarised): 8.3 min on 16 vCPUs (Intel Xeon).", "Together these used 8.1 vCPU-hours."]}}